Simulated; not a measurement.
{"formula": "RuAsTe", "space_group": "P2_1/c", "property": "point defect", "of": {"defect": "Se on Te's site"}, "method": {"name": "r²SCAN supercell at one k-point, searched from several starting structures in PBEsol, corrected for its size, and set against HSE06's band edges", "program": "VASP 6.6.1, with our DFT code for the band edges and the permittivity, and pydefect 0.10.1 for the correction"}, "notes": ["Charges from +2 to −2 were calculated, in a supercell of 48 atoms whose images lie 9.5 Å apart. There, at one mean-value k-point, away from Γ, VASP relaxed 15 defect structures with PBEsol, and then, with r²SCAN, the best at each charge that the defect held. A relaxation stops, often at its first step in the second functional, once it is predicted to gain under 4 meV more in the first or 8 meV in the second, and that gain is counted. One that runs out of steps may have up to 50 meV left. The size correction (after Kumagai and Oba) uses a static permittivity of 23 to 28 by axis.", "An electron that might trap itself beside it wasn't sought. Only the nearest neighbours are listed, so longer bonds may be left out."], "caution": "The crystal's structure or ground state is in some doubt; see the notes after the results.", "structure": {"cell": {"a": 6.396, "b": 6.327, "c": 6.439, "beta": 113.39}, "sites": [["Ru", "4e", 0.215, 0.009, 0.2056], ["As", "4e", 0.1462, 0.1436, 0.8309], ["Te", "4e", 0.344, 0.6247, 0.134]], "relaxed_in": "r²SCAN", "starting_structure": "a calculated one from the Materials Project"}, "values": {"host_band_gap_eV": 1.64, "stable_charges": [0], "transition_levels": [], "formation_energy_with_fermi_level_at_valence_band_top_eV": {"0": 0.22}, "formation_energy_with_fermi_level_in_mid_gap_eV": 0.22, "growth_for_these_energies": {"favours_the_defect": "most", "chemical_potentials_from_elements_at_0_K_eV": {"Se": -0.21, "Te": 0.0}, "in_equilibrium_with": ["solid RuAsSe from our own calculations"]}}, "ground_state": {"method": "r²SCAN", "program": "our DFT code", "energy_above_hull_meV_per_atom": 0, "magnetic_order": "none"}, "notes_on_the_results": {"notes": ["Aligned by the mean electrostatic potential, HSE06's valence-band top lies 0.35 eV below r²SCAN's, and its conduction-band bottom 0.22 eV above r²SCAN's, whose gap is 1.08 eV with the supercell's settings. These values leave out spin–orbit coupling, which narrows the ground state's gap by 0.04 eV. Unless it is said below, a deep level stays put while those edges move, so its depth changes by that edge's shift.", "The defect is neutral at every Fermi level, with no level in the gap.", "At a charge of 0, it has 3 Ru at 2.64 Å and 1 As at 2.65 Å, where Te had 3 Ru at 2.67 to 2.69 Å and 1 As at 2.71 Å.", "The remaining notes are on the crystal's structure and ground state.", "Without spin–orbit coupling, a narrow gap in r²SCAN of a compound of Sb, Te, Hg or Tl can be too wide as well as too narrow."], "on_the_method": {"known_error": "This sort of defect wasn't checked systematically, but donors' levels deeper than 0.1 eV were 0.4 eV from measured ones on average, and anion vacancies' 0.6 eV; formation energies were 0.5 eV off for Schottky and Frenkel pairs, nearly all in halides, and a like calculation of neutral oxygen vacancies was 0.8 eV off."}}, "run_times": {"this_property": ["Our DFT code, r²SCAN single point (12 atoms, 40 k-points): 11 s on 4 vCPUs (Intel Xeon 6975P-C).", "Our DFT code, HSE06 single point with band energies (12 atoms, 72 k-points, bands at 6 k-points): 6.1 min on 16 vCPUs (Intel Xeon).", "Our DFT code, r²SCAN single point with band energies (12 atoms, 80 k-points, bands at 4 k-points): 11 s on 4 vCPUs (Intel Xeon).", "Our DFT code, r²SCAN DFPT Γ-point phonons, permittivity and Born charges with their ground state (12 atoms, 96 k-points, further k-points of its own for the field's response): 6 s on one H100 GPU.", "pydefect, finite-size charge corrections, 12 runs: 2 to 4 s each on 4 vCPUs, summing to 30 s.", "Its runs, timed or not, include those on the perfect crystal, and any on an element, but not those behind its hull of competing phases."]}}